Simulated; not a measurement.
{"formula": "La4N2TeSe2", "space_group": "C2/m", "property": "refractive index and optical absorption", "method": {"name": "r²SCAN+rVV10 by independent particles, moved to HSE06's gap, without excitons, local fields, phonons or spin–orbit coupling", "program": "dft", "known_error": "In our tests on 54 crystals with direct gaps over 1.2 eV, it missed the refractive index measured below the gap by 3% on average, while Abbe numbers were about a quarter too high, and absorption near the edge was often only half the measured."}, "notes": ["If p, d or f levels of Te form a band edge, spin–orbit coupling mixes them, which can brighten a weak or forbidden transition, though not one that parity forbids, and can shrink the spread between polarisations. r²SCAN+rVV10 misplaces the f levels of La, so the transitions from or to them are unreliable.", "The onsets share the error of HSE06's gap. In our tests on 150 semiconductors to which it gave 1 to 4 eV, HSE06 missed the measured gap by 0.3 eV on average, and was up to about 1 eV too narrow in ionic ones.", "The remaining notes are on the crystal's structure and ground state.", "The gap in r²SCAN+rVV10 is typically 20 to 30% too narrow, by our tests."], "caution": "Some of these results are doubtful; see the notes after them.", "structure": {"cell": {"a": 16.632, "b": 4.073, "c": 8.637, "beta": 119.39}, "sites": [["La", "4i", 0.2297, 0, 0.3081], ["La", "4i", 0.474, 0, 0.6875], ["N", "4i", 0.3267, 0, 0.6183], ["Te", "2a", 0, 0, 0], ["Se", "4i", 0.117, 0, 0.6704]], "relaxed_in": "r²SCAN+rVV10", "starting_structure": "a calculated one from the Alexandria database"}, "values": {"refractive_index_at_long_wavelengths": 2.59, "electronic_permittivity": 6.69, "refractive_index_at_589_nm": 2.87, "refractive_index_at_589_nm_by_polarisation": {"at 45° from c": 2.82, "along b": 2.88, "at 16° from a": 2.94}, "birefringence_at_long_wavelengths": 0.058, "birefringence_at_589_nm": 0.118, "abbe_number": null, "onset_of_direct_absorption_at_1_per_μm_eV": 1.92, "onset_above_band_gap_eV": 0.31, "onset_of_direct_absorption_at_10_per_μm_eV": 3.3, "direct_absorption_at_589_nm_per_μm": 4.3, "efficiency_of_an_ideal_solar_cell_0.5_μm_thick_by_direct_absorption_percent": 20.6}, "ground_state": {"method": "r²SCAN+rVV10", "program": "dft", "energy_above_hull_meV_per_atom": 102, "magnetic_order": "none"}, "notes_on_the_results": {"notes": ["Every transition is moved up by 0.44 eV, which makes the least direct gap 1.74 eV, as in HSE06. The band gap in HSE06 is 1.61 eV, and without phonons nothing is absorbed between the two.", "The transition across r²SCAN+rVV10's least direct gap, at Γ, is weak: its Kane energy 2|p|²/m is 0.14 eV, as a mean over polarisations. The first transition at that point whose mean Kane energy is 1 eV or more lies 1.75 eV higher.", "Some polarisation reaches 1 per μm at 1.91 eV, and at 2.30 eV all of them do, a spread of 0.40 eV. The first polarisation lies along b and the last at 59° from a, 90° apart.", "Up to 9 eV, the mean ε₂, smoothed by 0.1 eV, has peaks of 1.3 at 2.3 eV and 10 at 5.0 eV.", "Light of 589 nm lies above the direct gap, so the index there is the real part of a complex one, which we haven't tested and which can change fast with the wavelength. The mean index doesn't rise from 656 nm to 486, where it is 2.91 and 2.82, so it has no Abbe number.", "Sunlight (AM1.5G) offers 25.0 mA/cm² above the band gap of 1.61 eV, of which a film 500 nm thick on a mirror, with no reflection at its front, absorbs 17.2 by direct transitions. With only the radiative loss of a perfect absorber with that gap, a film's efficiency would be 20.6%.", "Spin–orbit coupling, which is left out, narrows the least direct gap by 0.11 eV, and may move the onsets by as much."]}, "run_times": {"this_property": ["HSE06 single point with band energies (9 atoms, 80 k-points, bands at 4 k-points): 28 s on 16 vCPUs (AMD EPYC).", "r²SCAN+rVV10 single point with independent-particle optics (9 atoms, 64 k-points, 32-point k-mesh for the optics, 145 bands, k·p interpolation between the k-points): 72 s on 4 vCPUs (AMD EPYC).", "r²SCAN+rVV10 single point with independent-particle optics (9 atoms, 64 k-points, 1 k-point for the optics, 63 empty bands): 32 s on 4 vCPUs (AMD EPYC).", "Together these used 14 vCPU-minutes."]}}